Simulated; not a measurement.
{"formula": "CaAgCuF6", "space_group": "P-31c", "property": "band gap", "method": {"name": "HSE06, without phonons or spin–orbit coupling", "program": "dft", "known_error": "In our tests on 44 magnetic insulators of 3d metals, HSE06 missed the measured gap, mostly an edge of absorption, by 0.7 eV on average, and was usually too wide."}, "notes": ["HSE06's band edges were sought on its k-mesh, at points where the ground state's bands lie at or near their edges, and where its own levels pointed to a narrower gap. So a place that symmetry doesn't fix is usually taken from those bands, and is only rough.", "HSE06 can hold up moments and open a false gap in a compound of more than divalent copper that is really a metal.", "Coordinates of k are in the reciprocal axes of the conventional cell.", "The remaining notes are on the crystal's structure and ground state.", "r²SCAN can choose the wrong magnetic order, or give one to a crystal that really has none."], "values": {"band_gap_eV": 1.37, "gap_type": "direct", "valence_top_at": "near k = (0.34, 0.32, 0.25)", "conduction_bottom_at": "near k = (0.34, 0.32, 0.25)", "least_direct_gap_eV": 1.37}, "structure": {"cell": {"a": 5.592, "c": 9.194}, "sites": [["Ag", "2b", 0, 0, 0], ["Ca", "2c", "1/3", "2/3", 0.25], ["Cu", "2d", "2/3", "1/3", 0.25], ["F", "12i", 0.0461, 0.3797, 0.6349]], "relaxed_in": "r²SCAN", "starting_structure": "a calculated one from the Alexandria database"}, "ground_state": {"method": "r²SCAN", "program": "dft", "energy_above_hull_meV_per_atom": 65, "band_gap_eV": 0.49, "magnetic_order": "antiferromagnetic"}, "notes_on_the_results": {"notes": ["The conduction bands are as low at a point near k = (0.33, 0.33, 0.1), to within 0.01 eV."]}, "run_times": {"this_property": ["HSE06 single point with band energies (18 atoms, 48 k-points, bands at 5 k-points, spin-polarised): 2.4 min on 16 vCPUs (AMD EPYC)."]}}